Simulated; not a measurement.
{"series": "A free film of rutile (P4₂/mnm) GeO2 with (110) faces, 6 layers of cations thick, in a 2×1 cell, at its crystal's own lattice, bare, doped with 1 × (a dopant's neutral group) in the cell", "what_changes": "the dopant", "about": "These values are gathered from the members' own records, and the series may have further members that aren't given here. A pair of members is compared in the methods that have both. The methods disagree on it if two put it in opposite orders, each by more than any stated margin, and it's otherwise too close to tell if one is within that margin. Signs are counted likewise. A percentage is null where the mean size is within the margin. Agreement between methods doesn't show that they're right.", "quantities": [{"quantity": "the segregation energy from the middle to the top layer, in eV for each atom of the first-named dopant", "methods_and_checks": ["Single points, in VASP unless another code is named, on r²SCAN+rVV10 structures that the learned potential PET-MAD searched, at 0 K with static nuclei. One-shot HSE06 is HSE06's energy and levels on r²SCAN+rVV10's orbitals, without self-consistency. Each member is in the lowest form that was found to keep its phase and its dopants' depth, and their sites in those needn't be alike. r²SCAN+rVV10's segregation energies, against 4 estimated from annealed surfaces (Y in ZrO2 and Al2O3, Ca in MgO and Mg in Al2O3): 143% off on average (our mark is 50%), and 3 are too large in size; 4 of 4 have the right sign. This missed our marks. Their trends across dopants, and the solution energies, are unchecked. A search with twice the effort, from another seed, found a lower form, by over 0.05 eV a cell, in 3 of 35 of the dopants' depths that keep their phase. The largest gain was 1.05 eV a cell, or 70% of their mean solution energy."], "members": [{"member": "2 N for O and 1 O vacancy", "r²SCAN+rVV10": -0.987, "r²SCAN": -0.928, "PBEsol": -0.806, "LDA": -0.895, "one-shot HSE06": -0.837}, {"member": "2 Al for Ge and 1 O vacancy", "r²SCAN+rVV10": -0.549, "r²SCAN": -0.484, "PBEsol": -0.427, "LDA": -0.492, "one-shot HSE06": -0.459}, {"member": "2 La for Ge and 1 O vacancy", "note": "Its record lists doubts. With the dopants in the second layer, the film is 2.0 Å thicker than undoped, so the values that count from there include that swelling, and needn't hold for dilute dopants. With the dopants in the middle, the film is 2.1 Å thicker than undoped, so the values that count from there include that swelling, and needn't hold for dilute dopants.", "r²SCAN+rVV10": -1.116, "r²SCAN": -0.905, "PBEsol": -0.737, "LDA": -1.028, "one-shot HSE06": -0.798}, {"member": "2 Sc for Ge and 1 O vacancy", "note": "Its record lists doubts.", "r²SCAN+rVV10": -1.435, "r²SCAN": -1.356, "PBEsol": -1.232, "LDA": -1.285, "one-shot HSE06": -1.283}, {"member": "2 Y for Ge and 1 O vacancy", "note": "Its record lists doubts. With the dopants in the middle, the film is 1.7 Å thicker than undoped, so the values that count from there include that swelling, and needn't hold for dilute dopants.", "r²SCAN+rVV10": -1.416, "r²SCAN": -1.164, "PBEsol": -1.068, "LDA": -1.528, "one-shot HSE06": -1.063}, {"member": "1 Hf for Ge", "r²SCAN+rVV10": -0.227, "r²SCAN": -0.214, "PBEsol": -0.176, "LDA": -0.243, "one-shot HSE06": -0.232}, {"member": "1 Si for Ge", "r²SCAN+rVV10": 0.117, "r²SCAN": 0.124, "PBEsol": 0.208, "LDA": 0.192, "one-shot HSE06": 0.154}], "agreement": {"margin": 0.03, "all methods": {"on_each_member's_sign": {"agree": 7, "disagree": 0}, "on_each_pair's_order": {"agree": 19, "disagree": 2}}, "r²SCAN against r²SCAN+rVV10": {"on_each_member's_sign": {"agree": 7, "disagree": 0}, "on_each_pair's_order": {"agree": 19, "disagree": 0, "too_close_to_tell": 2}, "mean_difference": 0.098, "mean_absolute_difference_as_percent_of_the_mean_size": 11.7, "mean_absolute_difference_in_changes_between_members_as_percent_of_their_mean_size": 15.1}, "PBEsol against r²SCAN+rVV10": {"on_each_member's_sign": {"agree": 7, "disagree": 0}, "on_each_pair's_order": {"agree": 19, "disagree": 1, "too_close_to_tell": 1}, "mean_difference": 0.196, "mean_absolute_difference_as_percent_of_the_mean_size": 23.5, "mean_absolute_difference_in_changes_between_members_as_percent_of_their_mean_size": 20.8}, "LDA against r²SCAN+rVV10": {"on_each_member's_sign": {"agree": 7, "disagree": 0}, "on_each_pair's_order": {"agree": 20, "disagree": 0, "too_close_to_tell": 1}, "mean_difference": 0.0477, "mean_absolute_difference_as_percent_of_the_mean_size": 10.1, "mean_absolute_difference_in_changes_between_members_as_percent_of_their_mean_size": 13.6}, "one-shot HSE06 against r²SCAN+rVV10": {"on_each_member's_sign": {"agree": 7, "disagree": 0}, "on_each_pair's_order": {"agree": 19, "disagree": 1, "too_close_to_tell": 1}, "mean_difference": 0.156, "mean_absolute_difference_as_percent_of_the_mean_size": 18.9, "mean_absolute_difference_in_changes_between_members_as_percent_of_their_mean_size": 22.3}}}, {"quantity": "the segregation energy from the middle to the second layer, in eV for each atom of the first-named dopant", "methods_and_checks": ["Single points, in VASP unless another code is named, on r²SCAN+rVV10 structures that the learned potential PET-MAD searched, at 0 K with static nuclei. One-shot HSE06 is HSE06's energy and levels on r²SCAN+rVV10's orbitals, without self-consistency. Each member is in the lowest form that was found to keep its phase and its dopants' depth, and their sites in those needn't be alike. r²SCAN+rVV10's segregation energies, against 4 estimated from annealed surfaces (Y in ZrO2 and Al2O3, Ca in MgO and Mg in Al2O3): 143% off on average (our mark is 50%), and 3 are too large in size; 4 of 4 have the right sign. This missed our marks. Their trends across dopants, and the solution energies, are unchecked. A search with twice the effort, from another seed, found a lower form, by over 0.05 eV a cell, in 3 of 35 of the dopants' depths that keep their phase. The largest gain was 1.05 eV a cell, or 70% of their mean solution energy."], "members": [{"member": "2 N for O and 1 O vacancy", "r²SCAN+rVV10": -0.239, "r²SCAN": -0.257, "PBEsol": -0.228, "LDA": -0.162, "one-shot HSE06": -0.26}, {"member": "2 Al for Ge and 1 O vacancy", "r²SCAN+rVV10": -0.133, "r²SCAN": -0.155, "PBEsol": -0.176, "LDA": -0.094, "one-shot HSE06": -0.181}, {"member": "2 La for Ge and 1 O vacancy", "note": "Its record lists doubts. With the dopants in the second layer, the film is 2.0 Å thicker than undoped, so the values that count from there include that swelling, and needn't hold for dilute dopants. With the dopants in the middle, the film is 2.1 Å thicker than undoped, so the values that count from there include that swelling, and needn't hold for dilute dopants.", "r²SCAN+rVV10": -0.058, "r²SCAN": -0.05, "PBEsol": 0.002, "LDA": 0.118, "one-shot HSE06": -0.168}, {"member": "2 Sc for Ge and 1 O vacancy", "note": "Its record lists doubts.", "r²SCAN+rVV10": -0.27, "r²SCAN": -0.237, "PBEsol": -0.213, "LDA": -0.305, "one-shot HSE06": -0.277}, {"member": "2 Y for Ge and 1 O vacancy", "note": "Its record lists doubts. With the dopants in the middle, the film is 1.7 Å thicker than undoped, so the values that count from there include that swelling, and needn't hold for dilute dopants.", "r²SCAN+rVV10": -0.123, "r²SCAN": 0.069, "PBEsol": 0.013, "LDA": -0.27, "one-shot HSE06": 0.177}, {"member": "1 Hf for Ge", "r²SCAN+rVV10": -0.186, "r²SCAN": -0.185, "PBEsol": -0.167, "LDA": -0.16, "one-shot HSE06": -0.201}, {"member": "1 Si for Ge", "r²SCAN+rVV10": -0.054, "r²SCAN": -0.057, "PBEsol": -0.055, "LDA": -0.04, "one-shot HSE06": -0.045}], "agreement": {"margin": 0.03, "all methods": {"on_each_member's_sign": {"agree": 5, "disagree": 2}, "on_each_pair's_order": {"agree": 11, "disagree": 6, "too_close_to_tell": 4}}, "r²SCAN against r²SCAN+rVV10": {"on_each_member's_sign": {"agree": 6, "disagree": 1}, "on_each_pair's_order": {"agree": 15, "disagree": 2, "too_close_to_tell": 4}, "mean_difference": 0.0273, "mean_absolute_difference_as_percent_of_the_mean_size": 26.1, "mean_absolute_difference_in_changes_between_members_as_percent_of_their_mean_size": 70.4}, "PBEsol against r²SCAN+rVV10": {"on_each_member's_sign": {"agree": 5, "disagree": 0, "too_close_to_tell": 2}, "on_each_pair's_order": {"agree": 15, "disagree": 1, "too_close_to_tell": 5}, "mean_difference": 0.0341, "mean_absolute_difference_as_percent_of_the_mean_size": 30.8, "mean_absolute_difference_in_changes_between_members_as_percent_of_their_mean_size": 65.7}, "LDA against r²SCAN+rVV10": {"on_each_member's_sign": {"agree": 6, "disagree": 1}, "on_each_pair's_order": {"agree": 16, "disagree": 2, "too_close_to_tell": 3}, "mean_difference": 0.0214, "mean_absolute_difference_as_percent_of_the_mean_size": 48.4, "mean_absolute_difference_in_changes_between_members_as_percent_of_their_mean_size": 113.5}, "one-shot HSE06 against r²SCAN+rVV10": {"on_each_member's_sign": {"agree": 6, "disagree": 1}, "on_each_pair's_order": {"agree": 14, "disagree": 2, "too_close_to_tell": 5}, "mean_difference": 0.0154, "mean_absolute_difference_as_percent_of_the_mean_size": 48.0, "mean_absolute_difference_in_changes_between_members_as_percent_of_their_mean_size": 126.6}}}, {"quantity": "the segregation energy from the second to the top layer, in eV for each atom of the first-named dopant", "methods_and_checks": ["Single points, in VASP unless another code is named, on r²SCAN+rVV10 structures that the learned potential PET-MAD searched, at 0 K with static nuclei. One-shot HSE06 is HSE06's energy and levels on r²SCAN+rVV10's orbitals, without self-consistency. Each member is in the lowest form that was found to keep its phase and its dopants' depth, and their sites in those needn't be alike. r²SCAN+rVV10's segregation energies, against 4 estimated from annealed surfaces (Y in ZrO2 and Al2O3, Ca in MgO and Mg in Al2O3): 143% off on average (our mark is 50%), and 3 are too large in size; 4 of 4 have the right sign. This missed our marks. Their trends across dopants, and the solution energies, are unchecked. A search with twice the effort, from another seed, found a lower form, by over 0.05 eV a cell, in 3 of 35 of the dopants' depths that keep their phase. The largest gain was 1.05 eV a cell, or 70% of their mean solution energy."], "members": [{"member": "2 N for O and 1 O vacancy", "r²SCAN+rVV10": -0.749, "r²SCAN": -0.671, "PBEsol": -0.577, "LDA": -0.733, "one-shot HSE06": -0.578}, {"member": "2 Al for Ge and 1 O vacancy", "r²SCAN+rVV10": -0.416, "r²SCAN": -0.329, "PBEsol": -0.251, "LDA": -0.398, "one-shot HSE06": -0.278}, {"member": "2 La for Ge and 1 O vacancy", "note": "Its record lists doubts. With the dopants in the second layer, the film is 2.0 Å thicker than undoped, so the values that count from there include that swelling, and needn't hold for dilute dopants. With the dopants in the middle, the film is 2.1 Å thicker than undoped, so the values that count from there include that swelling, and needn't hold for dilute dopants.", "r²SCAN+rVV10": -1.058, "r²SCAN": -0.856, "PBEsol": -0.739, "LDA": -1.147, "one-shot HSE06": -0.63}, {"member": "2 Sc for Ge and 1 O vacancy", "note": "Its record lists doubts.", "r²SCAN+rVV10": -1.165, "r²SCAN": -1.119, "PBEsol": -1.019, "LDA": -0.979, "one-shot HSE06": -1.006}, {"member": "2 Y for Ge and 1 O vacancy", "note": "Its record lists doubts. With the dopants in the middle, the film is 1.7 Å thicker than undoped, so the values that count from there include that swelling, and needn't hold for dilute dopants.", "r²SCAN+rVV10": -1.293, "r²SCAN": -1.233, "PBEsol": -1.081, "LDA": -1.257, "one-shot HSE06": -1.239}, {"member": "1 Hf for Ge", "r²SCAN+rVV10": -0.041, "r²SCAN": -0.028, "PBEsol": -0.009, "LDA": -0.084, "one-shot HSE06": -0.032}, {"member": "1 Si for Ge", "r²SCAN+rVV10": 0.171, "r²SCAN": 0.182, "PBEsol": 0.262, "LDA": 0.232, "one-shot HSE06": 0.199}], "agreement": {"margin": 0.03, "all methods": {"on_each_member's_sign": {"agree": 6, "disagree": 0, "too_close_to_tell": 1}, "on_each_pair's_order": {"agree": 20, "disagree": 1}}, "r²SCAN against r²SCAN+rVV10": {"on_each_member's_sign": {"agree": 6, "disagree": 0, "too_close_to_tell": 1}, "on_each_pair's_order": {"agree": 21, "disagree": 0}, "mean_difference": 0.071, "mean_absolute_difference_as_percent_of_the_mean_size": 10.2, "mean_absolute_difference_in_changes_between_members_as_percent_of_their_mean_size": 10.3}, "PBEsol against r²SCAN+rVV10": {"on_each_member's_sign": {"agree": 6, "disagree": 0, "too_close_to_tell": 1}, "on_each_pair's_order": {"agree": 21, "disagree": 0}, "mean_difference": 0.162, "mean_absolute_difference_as_percent_of_the_mean_size": 23.2, "mean_absolute_difference_in_changes_between_members_as_percent_of_their_mean_size": 15.5}, "LDA against r²SCAN+rVV10": {"on_each_member's_sign": {"agree": 7, "disagree": 0}, "on_each_pair's_order": {"agree": 20, "disagree": 1}, "mean_difference": 0.0264, "mean_absolute_difference_as_percent_of_the_mean_size": 9.2, "mean_absolute_difference_in_changes_between_members_as_percent_of_their_mean_size": 14.5}, "one-shot HSE06 against r²SCAN+rVV10": {"on_each_member's_sign": {"agree": 7, "disagree": 0}, "on_each_pair's_order": {"agree": 21, "disagree": 0}, "mean_difference": 0.141, "mean_absolute_difference_as_percent_of_the_mean_size": 20.2, "mean_absolute_difference_in_changes_between_members_as_percent_of_their_mean_size": 22.6}}}, {"quantity": "the change in the top's vacuum level over the bottom's, with the dopants in the top layer, in eV", "methods_and_checks": ["Single points, in VASP unless another code is named, on r²SCAN+rVV10 structures that the learned potential PET-MAD searched, at 0 K with static nuclei. One-shot HSE06 is HSE06's energy and levels on r²SCAN+rVV10's orbitals, without self-consistency. Each member is in the lowest form that was found to keep its phase and its dopants' depth, and their sites in those needn't be alike. It hasn't been checked against measurements. A search with twice the effort, from another seed, found a lower form, by over 0.05 eV a cell, in 3 of 35 of the dopants' depths that keep their phase. The largest gain was 1.05 eV a cell, or 70% of their mean solution energy. A doped film often has several nearly tied forms, and which is lowest can change the vacuum's step by 1 eV, or as much as its whole size."], "members": [{"member": "2 N for O and 1 O vacancy", "r²SCAN+rVV10": -0.32, "r²SCAN": -0.33, "PBEsol": -0.28, "LDA": -0.29}, {"member": "2 Al for Ge and 1 O vacancy", "r²SCAN+rVV10": -0.73, "r²SCAN": -0.73, "PBEsol": -0.66, "LDA": -0.67}, {"member": "2 La for Ge and 1 O vacancy", "note": "Its record lists doubts. With the dopants in the second layer, the film is 2.0 Å thicker than undoped, so the values that count from there include that swelling, and needn't hold for dilute dopants. With the dopants in the middle, the film is 2.1 Å thicker than undoped, so the values that count from there include that swelling, and needn't hold for dilute dopants.", "r²SCAN+rVV10": -3.55, "r²SCAN": -3.56, "PBEsol": -3.34, "LDA": -3.34}, {"member": "2 Sc for Ge and 1 O vacancy", "note": "Its record lists doubts.", "r²SCAN+rVV10": -0.96, "r²SCAN": -0.96, "PBEsol": -0.88, "LDA": -0.87}, {"member": "2 Y for Ge and 1 O vacancy", "note": "Its record lists doubts. With the dopants in the middle, the film is 1.7 Å thicker than undoped, so the values that count from there include that swelling, and needn't hold for dilute dopants.", "r²SCAN+rVV10": -0.6, "r²SCAN": -0.6, "PBEsol": -0.55, "LDA": -0.54}, {"member": "1 Hf for Ge", "r²SCAN+rVV10": -0.24, "r²SCAN": -0.24, "PBEsol": -0.2, "LDA": -0.21}, {"member": "1 Si for Ge", "r²SCAN+rVV10": 0.12, "r²SCAN": 0.12, "PBEsol": 0.13, "LDA": 0.12}], "agreement": {"margin": 0.05, "all methods": {"on_each_member's_sign": {"agree": 7, "disagree": 0}, "on_each_pair's_order": {"agree": 21, "disagree": 0}}, "r²SCAN against r²SCAN+rVV10": {"on_each_member's_sign": {"agree": 7, "disagree": 0}, "on_each_pair's_order": {"agree": 21, "disagree": 0}, "mean_difference": -0.00286, "mean_absolute_difference_as_percent_of_the_mean_size": 0.3, "mean_absolute_difference_in_changes_between_members_as_percent_of_their_mean_size": 0.4}, "PBEsol against r²SCAN+rVV10": {"on_each_member's_sign": {"agree": 7, "disagree": 0}, "on_each_pair's_order": {"agree": 21, "disagree": 0}, "mean_difference": 0.0714, "mean_absolute_difference_as_percent_of_the_mean_size": 7.7, "mean_absolute_difference_in_changes_between_members_as_percent_of_their_mean_size": 5.5}, "LDA against r²SCAN+rVV10": {"on_each_member's_sign": {"agree": 7, "disagree": 0}, "on_each_pair's_order": {"agree": 21, "disagree": 0}, "mean_difference": 0.0686, "mean_absolute_difference_as_percent_of_the_mean_size": 7.4, "mean_absolute_difference_in_changes_between_members_as_percent_of_their_mean_size": 6.1}}}, {"quantity": "the solution energy in the middle, against the dopants' and the host's own compounds, in eV for each atom of the first-named dopant", "methods_and_checks": ["Single points, in VASP unless another code is named, on r²SCAN+rVV10 structures that the learned potential PET-MAD searched, at 0 K with static nuclei. One-shot HSE06 is HSE06's energy and levels on r²SCAN+rVV10's orbitals, without self-consistency. Each member is in the lowest form that was found to keep its phase and its dopants' depth, and their sites in those needn't be alike. r²SCAN+rVV10's segregation energies, against 4 estimated from annealed surfaces (Y in ZrO2 and Al2O3, Ca in MgO and Mg in Al2O3): 143% off on average (our mark is 50%), and 3 are too large in size; 4 of 4 have the right sign. This missed our marks. Their trends across dopants, and the solution energies, are unchecked. A search with twice the effort, from another seed, found a lower form, by over 0.05 eV a cell, in 3 of 35 of the dopants' depths that keep their phase. The largest gain was 1.05 eV a cell, or 70% of their mean solution energy."], "members": [{"member": "2 Al for Ge and 1 O vacancy", "r²SCAN+rVV10": 0.79, "r²SCAN": 0.72, "PBEsol": 0.703, "LDA": 0.787, "one-shot HSE06": 0.696}, {"member": "2 La for Ge and 1 O vacancy", "note": "Its record lists doubts. With the dopants in the second layer, the film is 2.0 Å thicker than undoped, so the values that count from there include that swelling, and needn't hold for dilute dopants. With the dopants in the middle, the film is 2.1 Å thicker than undoped, so the values that count from there include that swelling, and needn't hold for dilute dopants.", "r²SCAN+rVV10": 0.831, "r²SCAN": 0.545, "PBEsol": 0.514, "LDA": 0.955, "one-shot HSE06": 0.286}, {"member": "2 Sc for Ge and 1 O vacancy", "note": "Its record lists doubts.", "r²SCAN+rVV10": 1.617, "r²SCAN": 1.514, "PBEsol": 1.438, "LDA": 1.572, "one-shot HSE06": 1.396}, {"member": "2 Y for Ge and 1 O vacancy", "note": "Its record lists doubts. With the dopants in the middle, the film is 1.7 Å thicker than undoped, so the values that count from there include that swelling, and needn't hold for dilute dopants.", "r²SCAN+rVV10": 1.374, "r²SCAN": 1.132, "PBEsol": 1.062, "LDA": 1.491, "one-shot HSE06": 0.954}, {"member": "1 Hf for Ge", "r²SCAN+rVV10": 1.535, "r²SCAN": 1.527, "PBEsol": 1.516, "LDA": 1.464, "one-shot HSE06": 1.447}, {"member": "1 Si for Ge", "r²SCAN+rVV10": 0.538, "r²SCAN": 0.69, "PBEsol": 0.392, "LDA": 0.26, "one-shot HSE06": 0.84}], "agreement": {"margin": 0.03, "all methods": {"on_each_member's_sign": {"agree": 6, "disagree": 0}, "on_each_pair's_order": {"agree": 10, "disagree": 4, "too_close_to_tell": 1}}, "r²SCAN against r²SCAN+rVV10": {"on_each_member's_sign": {"agree": 6, "disagree": 0}, "on_each_pair's_order": {"agree": 11, "disagree": 2, "too_close_to_tell": 2}, "mean_difference": -0.0928, "mean_absolute_difference_as_percent_of_the_mean_size": 12.9, "mean_absolute_difference_in_changes_between_members_as_percent_of_their_mean_size": 35.8}, "PBEsol against r²SCAN+rVV10": {"on_each_member's_sign": {"agree": 6, "disagree": 0}, "on_each_pair's_order": {"agree": 13, "disagree": 2}, "mean_difference": -0.177, "mean_absolute_difference_as_percent_of_the_mean_size": 15.9, "mean_absolute_difference_in_changes_between_members_as_percent_of_their_mean_size": 26.9}, "LDA against r²SCAN+rVV10": {"on_each_member's_sign": {"agree": 6, "disagree": 0}, "on_each_pair's_order": {"agree": 14, "disagree": 0, "too_close_to_tell": 1}, "mean_difference": -0.026, "mean_absolute_difference_as_percent_of_the_mean_size": 9.5, "mean_absolute_difference_in_changes_between_members_as_percent_of_their_mean_size": 32.0}, "one-shot HSE06 against r²SCAN+rVV10": {"on_each_member's_sign": {"agree": 6, "disagree": 0}, "on_each_pair's_order": {"agree": 11, "disagree": 4}, "mean_difference": -0.178, "mean_absolute_difference_as_percent_of_the_mean_size": 25.0, "mean_absolute_difference_in_changes_between_members_as_percent_of_their_mean_size": 65.6}}}, {"quantity": "the solution energy in the top layer, against the dopants' and the host's own compounds, in eV for each atom of the first-named dopant", "methods_and_checks": ["Single points, in VASP unless another code is named, on r²SCAN+rVV10 structures that the learned potential PET-MAD searched, at 0 K with static nuclei. One-shot HSE06 is HSE06's energy and levels on r²SCAN+rVV10's orbitals, without self-consistency. Each member is in the lowest form that was found to keep its phase and its dopants' depth, and their sites in those needn't be alike. r²SCAN+rVV10's segregation energies, against 4 estimated from annealed surfaces (Y in ZrO2 and Al2O3, Ca in MgO and Mg in Al2O3): 143% off on average (our mark is 50%), and 3 are too large in size; 4 of 4 have the right sign. This missed our marks. Their trends across dopants, and the solution energies, are unchecked. A search with twice the effort, from another seed, found a lower form, by over 0.05 eV a cell, in 3 of 35 of the dopants' depths that keep their phase. The largest gain was 1.05 eV a cell, or 70% of their mean solution energy."], "members": [{"member": "2 Al for Ge and 1 O vacancy", "r²SCAN+rVV10": 0.242, "r²SCAN": 0.236, "PBEsol": 0.276, "LDA": 0.295, "one-shot HSE06": 0.237}, {"member": "2 La for Ge and 1 O vacancy", "note": "Its record lists doubts. With the dopants in the second layer, the film is 2.0 Å thicker than undoped, so the values that count from there include that swelling, and needn't hold for dilute dopants. With the dopants in the middle, the film is 2.1 Å thicker than undoped, so the values that count from there include that swelling, and needn't hold for dilute dopants.", "r²SCAN+rVV10": -0.284, "r²SCAN": -0.36, "PBEsol": -0.223, "LDA": -0.073, "one-shot HSE06": -0.512}, {"member": "2 Sc for Ge and 1 O vacancy", "note": "Its record lists doubts.", "r²SCAN+rVV10": 0.182, "r²SCAN": 0.158, "PBEsol": 0.206, "LDA": 0.287, "one-shot HSE06": 0.113}, {"member": "2 Y for Ge and 1 O vacancy", "note": "Its record lists doubts. With the dopants in the middle, the film is 1.7 Å thicker than undoped, so the values that count from there include that swelling, and needn't hold for dilute dopants.", "r²SCAN+rVV10": -0.042, "r²SCAN": -0.032, "PBEsol": -0.005, "LDA": -0.036, "one-shot HSE06": -0.108}, {"member": "1 Hf for Ge", "r²SCAN+rVV10": 1.308, "r²SCAN": 1.314, "PBEsol": 1.341, "LDA": 1.221, "one-shot HSE06": 1.215}, {"member": "1 Si for Ge", "r²SCAN+rVV10": 0.655, "r²SCAN": 0.814, "PBEsol": 0.6, "LDA": 0.452, "one-shot HSE06": 0.994}], "agreement": {"margin": 0.03, "all methods": {"on_each_member's_sign": {"agree": 5, "disagree": 0, "too_close_to_tell": 1}, "on_each_pair's_order": {"agree": 14, "disagree": 0, "too_close_to_tell": 1}}, "r²SCAN against r²SCAN+rVV10": {"on_each_member's_sign": {"agree": 6, "disagree": 0}, "on_each_pair's_order": {"agree": 15, "disagree": 0}, "mean_difference": 0.0115, "mean_absolute_difference_as_percent_of_the_mean_size": 10.4, "mean_absolute_difference_in_changes_between_members_as_percent_of_their_mean_size": 12.7}, "PBEsol against r²SCAN+rVV10": {"on_each_member's_sign": {"agree": 5, "disagree": 0, "too_close_to_tell": 1}, "on_each_pair's_order": {"agree": 15, "disagree": 0}, "mean_difference": 0.0223, "mean_absolute_difference_as_percent_of_the_mean_size": 9.0, "mean_absolute_difference_in_changes_between_members_as_percent_of_their_mean_size": 6.1}, "LDA against r²SCAN+rVV10": {"on_each_member's_sign": {"agree": 6, "disagree": 0}, "on_each_pair's_order": {"agree": 14, "disagree": 0, "too_close_to_tell": 1}, "mean_difference": 0.0142, "mean_absolute_difference_as_percent_of_the_mean_size": 24.5, "mean_absolute_difference_in_changes_between_members_as_percent_of_their_mean_size": 26.6}, "one-shot HSE06 against r²SCAN+rVV10": {"on_each_member's_sign": {"agree": 6, "disagree": 0}, "on_each_pair's_order": {"agree": 15, "disagree": 0}, "mean_difference": -0.0203, "mean_absolute_difference_as_percent_of_the_mean_size": 29.5, "mean_absolute_difference_in_changes_between_members_as_percent_of_their_mean_size": 30.7}}}]}